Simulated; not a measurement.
{"formula": "BaV8O16", "space_group": "P-1", "property": "relaxed structure and formation energy", "method": {"name": "r²SCAN", "program": "dft", "known_error": "On oxides and halides in our tests, it missed measured formation enthalpies by 0.07 eV per atom and volumes by 1% on average. Its competing phases and elements may have used any of our builds. Put on one zero, their energies agreed within 0.13 meV per atom in nine of ten, but about one magnetic run in fifty ended in another state."}, "notes": ["A learned potential took the relaxation's first steps, and DFT finished it. No distortion of lower symmetry was looked for, except any that an order of spins or orbitals brings, so the crystal may be unstable against one.", "The hull is built from a list of measured and predicted phases of these elements, in the same method. Most of those were relaxed by a learned potential and then loosely by DFT, which in a few left the potential's cell as it was.", "In our tests the cohesive energies of 22 transition metals missed by 0.4 eV per atom on average, and a compound carries its elements' errors in proportion.", "The states at the Fermi level are averaged over about 0.1 eV.", "A label such as V1 counts that element's sites, in the structure's order.", "The formation energy is relative to bcc Ba, bcc V and O₂ molecules.", "Without a U, r²SCAN can turn an insulating oxide or halide with moments into a metal.", "r²SCAN can give a metal moments that are too large, or that the real one lacks, and can choose the wrong order."], "structure": {"cell": {"a": 5.67, "b": 7.239, "c": 7.242, "alpha": 87.83, "beta": 78.7, "gamma": 78.7}, "sites": [["Ba", "1a", 0, 0, 0], ["V", "2i", 0.0715, 0.524, 0.187], ["V", "2i", 0.1665, 0.8137, 0.5238], ["V", "2i", 0.3389, 0.1831, 0.4652], ["V", "2i", 0.4286, 0.4657, 0.8177], ["O", "2i", 0.0221, 0.2952, 0.6223], ["O", "2i", 0.1485, 0.0434, 0.352], ["O", "2i", 0.1691, 0.6233, 0.7054], ["O", "2i", 0.1698, 0.352, 0.9573], ["O", "2i", 0.3246, 0.6458, 0.0436], ["O", "2i", 0.3324, 0.3797, 0.2954], ["O", "2i", 0.3464, 0.9575, 0.6457], ["O", "2i", 0.4808, 0.7044, 0.3793]], "relaxed_in": "r²SCAN", "before_relaxation": {"source": "a calculated one from the Alexandria database", "space_group": "P-1", "cell": {"a": 6.021, "b": 7.266, "c": 7.365, "alpha": 85.97, "beta": 77.14, "gamma": 78.52}, "sites": [["Ba", "1a", 0, 0, 0], ["V", "2i", 0.0725, 0.5169, 0.1792], ["V", "2i", 0.1689, 0.8187, 0.5026], ["V", "2i", 0.3358, 0.1854, 0.4837], ["V", "2i", 0.423, 0.4804, 0.8149], ["O", "2i", 0.0215, 0.2863, 0.6311], ["O", "2i", 0.1491, 0.0442, 0.3565], ["O", "2i", 0.1521, 0.6294, 0.6985], ["O", "2i", 0.1601, 0.3498, 0.9562], ["O", "2i", 0.3111, 0.64, 0.0463], ["O", "2i", 0.3269, 0.3726, 0.3042], ["O", "2i", 0.3448, 0.9529, 0.6391], ["O", "2i", 0.4794, 0.7098, 0.3775]]}}, "values": {"formation_energy_eV_per_atom": -2.756, "energy_above_hull_meV_per_atom": 0, "cohesive_energy_eV_per_atom": 6.15, "band_gap_eV": 0.0, "states_at_fermi_level_per_eV_per_atom": 0.25, "unenhanced_sommerfeld_coefficient_mJ_per_K2_per_mol_of_atoms": 0.6, "density_g_per_cm3": 4.65, "volume_Å3_per_atom": 11.43, "magnetic_order": "ferromagnetic", "kind_of_order_is_decided_in_this_method": true, "net_moment_μB_per_formula_unit": 10.0, "dimensions_of_bonding": 3, "is_polar": false, "nearest_neighbours_Å": {"V–O": 1.84, "Ba–O": 2.88}, "neighbours": {"Ba": "8 O (4 at 2.88, 2 at 2.89 and 2 at 2.90 Å) [distorted BaO₈ cube; 4 more O at 3.39 to 3.40 Å]", "V1, V2, V3 and V4": "6 O at 1.84 to 2.05 Å [VO₆ octahedron, uneven bonds, angles 81 to 97°]", "O1, O3, O6 and O8": "3 V at 1.84 to 1.97 Å", "O2, O4, O5 and O7": "3 V at 1.91 to 2.05 Å and 1 Ba at 2.88 to 2.90 Å"}, "shortest_distances_of_other_pairs_Å": {"V–V": 2.83, "Ba–V": 3.63}, "lowest_mixture_of_other_formulas": [{"formula": "V5O9", "space_group": "P-1", "share_of_atoms": 0.56, "formation_energy_eV_per_atom": -2.67}, {"formula": "V4O7", "space_group": "P-1", "share_of_atoms": 0.22, "formation_energy_eV_per_atom": -2.674, "structure_is_from": "the Materials Project"}, {"formula": "Ba2V2O7", "space_group": "P-1", "share_of_atoms": 0.22, "formation_energy_eV_per_atom": -3.049, "structure_is_from": "the Materials Project"}], "energy_above_that_mixture_meV_per_atom": -2}, "notes_on_the_results": {"notes": ["Through its 8 O, Ba shares edges with 4 V, and corners with 16 V. Through their 6 O, V1 and V2 each share edges with 1 Ba and 4 V, and corners with 1 Ba and 4 V (V–O–V 132 to 134°). Through their 6 O, V3 and V4 each share edges with 4 V, and corners with 3 Ba and 4 V (V–O–V 132 to 134°).", "No other structure of this formula was found to lie lower."]}, "run_times": {"relaxation_and_ground_state": ["The learned potential PET-OMat, first guess at the structure, which DFT may not use (25 atoms): 10 s on 4 vCPUs (AMD EPYC).", "r²SCAN single point (25 atoms, 36 k-points, spin-polarised): 4 s on one H100 GPU.", "r²SCAN single point (25 atoms, 324 k-points, spin-polarised): 72 s on 16 vCPUs (AMD EPYC).", "r²SCAN relaxation, 3 runs (25 atoms, spin-polarised): from 43 s (160 k-points, 2 steps) to 4.5 min (144 k-points, 17 steps) on 16 vCPUs, summing to 8.9 min.", "r²SCAN single point, 47 runs: from 9 s (25 atoms, 96 k-points, light settings) to 1.9 min (25 atoms, 96 k-points, spin-polarised, light settings) on 16 vCPUs, summing to 30 min.", "r²SCAN relaxation, 7 runs (spin-polarised): from 2.1 min (50 atoms, 36 k-points, 14 steps) to 4.0 min (50 atoms, 75 k-points, 9 steps) on 16 vCPUs (AMD EPYC), summing to 20 min.", "r²SCAN single point with band energies, 3 runs (25 atoms, 324 k-points, spin-polarised): from 74 s (bands at 44 k-points) to 1.7 min (bands at 388 k-points) on 16 vCPUs (AMD EPYC), summing to 4.2 min.", "Together these used 17 vCPU-hours and 4 s of an H100."]}}